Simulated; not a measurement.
{"formula": "SrMg2Au4", "space_group": "I4/mmm", "property": "relaxed structure and formation energy", "method": {"name": "r²SCAN", "program": "dft", "known_error": "On alloys and other crystals with few anions or none in our tests, it missed measured formation enthalpies by 0.05 eV per atom and volumes by 1.5% on average. Its competing phases and elements may have used any of our builds. Put on one zero, their energies agreed within 0.13 meV per atom in nine of ten, but about one magnetic run in fifty ended in another state."}, "notes": ["A learned potential took the relaxation's first steps, and DFT finished it. No distortion of lower symmetry was looked for, except any that an order of spins or orbitals brings, so the crystal may be unstable against one.", "The values with spin–orbit coupling rest on a further run, with no atom moved. All the others leave it out.", "The hull is built from a list of measured and predicted phases of these elements, in the same method. Most of those were relaxed by a learned potential and then loosely by DFT, which in a few left the potential's cell as it was.", "In our tests the cohesive energies of 22 transition metals missed by 0.4 eV per atom on average, and a compound carries its elements' errors in proportion.", "The states at the Fermi level are averaged over about 0.1 eV.", "The formation energy is relative to fcc Sr (ferromagnetic in r²SCAN, unlike the real metal; the moments lower that metal by about 8 meV per Sr atom), hcp Mg and fcc Au.", "Our list of phases has no other structure of this formula, so none was compared."], "structure": {"cell": {"a": 7.126, "c": 5.651}, "sites": [["Sr", "2a", 0, 0, 0], ["Mg", "4d", 0, 0.5, 0.25], ["Au", "8h", 0.3029, 0.3029, 0]], "relaxed_in": "r²SCAN", "before_relaxation": {"source": "a calculated one from the Alexandria database", "space_group": "I4/mmm", "cell": {"a": 7.201, "c": 5.69}, "sites": [["Sr", "2a", 0, 0, 0], ["Mg", "4d", 0, 0.5, 0.25], ["Au", "8h", 0.3027, 0.3027, 0]]}}, "values": {"formation_energy_eV_per_atom": -0.667, "energy_above_hull_meV_per_atom": 22, "cohesive_energy_eV_per_atom": 3.37, "band_gap_eV": 0.0, "states_at_fermi_level_per_eV_per_atom": 0.22, "unenhanced_sommerfeld_coefficient_mJ_per_K2_per_mol_of_atoms": 0.51, "density_g_per_cm3": 10.69, "volume_Å3_per_atom": 20.5, "magnetic_order": "none", "formation_energy_with_spin_orbit_eV_per_atom": -0.667, "band_gap_with_spin_orbit_eV": 0.0, "states_at_fermi_level_with_spin_orbit_per_eV_per_atom": 0.23, "dimensions_of_bonding": 3, "is_polar": false, "nearest_neighbours_Å": {"Au–Au": 2.81, "Mg–Mg": 2.83, "Sr–Au": 3.05}, "neighbours": {"Sr": "12 Au (4 at 3.05 and 8 at 3.45 Å)", "Mg": "2 Mg at 2.83 Å and 8 Au at 2.94 Å", "Au": "4 Au (2 at 2.81 and 2 at 3.02 Å), 4 Mg at 2.94 Å and 3 Sr (1 at 3.05 and 2 at 3.45 Å)"}, "shortest_distances_of_other_pairs_Å": {"Sr–Mg": 3.83}, "lowest_mixture_of_other_formulas": [{"formula": "MgAu", "space_group": "Pm-3m", "share_of_atoms": 0.571, "formation_energy_eV_per_atom": -0.61, "structure_is_from": "the Materials Project"}, {"formula": "SrAu2", "space_group": "Imma", "share_of_atoms": 0.429, "formation_energy_eV_per_atom": -0.793, "structure_is_from": "the Materials Project"}], "energy_above_that_mixture_meV_per_atom": 22}, "notes_on_the_results": {"notes": ["The relaxed crystal is itself among the listed phases, one from Alexandria.", "No lower state came from starting with parallel spins.", "Its electrons could fill whole bands, but these overlap the next by at least 1.84 eV."]}, "run_times": {"relaxation_and_ground_state": ["The learned potential PET-MAD, first guess at the structure, which DFT may not use (7 atoms): 13 s on 4 vCPUs (Intel Xeon).", "r²SCAN single point, 5 runs (7 atoms): from 6 s (256 k-points, light settings) to 13 s (9×9×9 k-mesh) on 4 vCPUs (AMD EPYC), summing to 47 s.", "r²SCAN relaxation (7 atoms, 256 k-points, 5 steps): 11 s on 4 vCPUs (AMD EPYC).", "r²SCAN single point with band energies (7 atoms, 7×7×7 k-mesh, bands at 150 k-points): 16 s on 4 vCPUs (AMD EPYC).", "r²SCAN single point with density of states (7 atoms, 5×5×5 k-mesh, 10×10×10 k-mesh for the density of states): 16 s on 4 vCPUs (AMD EPYC).", "r²SCAN+SOC single point with density of states (7 atoms, 5×5×5 k-mesh, 10×10×10 k-mesh for the density of states): 23 s on 16 vCPUs (Intel Xeon).", "Together these used 13 vCPU-minutes."]}}